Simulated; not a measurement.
{"formula": "Ba4O3F2", "space_group": "C2/m", "property": "spin–orbit splittings at the band edges", "method": {"name": "r²SCAN with spin–orbit coupling", "program": "dft", "known_error": "In our tests on 11 semiconductors with no atom heavier than tellurium, r²SCAN's split-off energies were typically 5% under the measured ones (in Carrier and Wei, arXiv:cond-mat/0403409), while its gaps are usually too narrow, and its spin splittings have had only one test against measurement (Sakano et al., arXiv:1205.3005)."}, "notes": ["The bands, and so the gap, were made self-consistent with spin–orbit coupling, with no atom moved.", "The crystal has an inversion, which with time reversal keeps every level twofold, so no band's spins are split.", "Coordinates of k are in the reciprocal axes of the conventional cell.", "The remaining notes are on the crystal's structure and ground state.", "The gap in r²SCAN is typically 20 to 30% too narrow, by our tests."], "structure": {"cell": {"a": 13.149, "b": 3.882, "c": 9.948, "beta": 123.81}, "sites": [["Ba", "4i", 0.2326, 0, 0.2945], ["Ba", "4i", 0.4108, 0, 0.1117], ["O", "2a", 0, 0, 0], ["O", "4i", 0.2096, 0, 0.8254], ["F", "4i", 0.3627, 0, 0.6178]], "relaxed_in": "r²SCAN", "starting_structure": "a calculated one from the Alexandria database"}, "values": {"r²SCAN_gap_without_the_coupling_eV": 3.28, "r²SCAN_gap_with_the_coupling_eV": 3.24, "valence_top_at": "zone-boundary point k = (0.5, 0.5, −0.5)", "conduction_bottom_at": "Γ", "valence_spin_splitting_meV": 0, "valence_spin_splitting_coefficient_α_eV_Å": 0, "conduction_spin_splitting_meV": 0, "conduction_spin_splitting_coefficient_α_eV_Å": 0}, "ground_state": {"method": "r²SCAN", "program": "dft", "energy_above_hull_meV_per_atom": 60, "magnetic_order": "none"}, "notes_on_the_results": {"notes": ["Without the coupling, neither edge is a threefold level that lies clear of the other bands, so no split-off energy is given."]}, "run_times": {"this_property": ["r²SCAN+SOC single point with band energies (9 atoms, 48 k-points, with a search for the band edges over many further k-points): 10 s on 16 vCPUs (AMD EPYC)."]}}